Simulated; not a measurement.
{"formula": "Ta2Ni3S8", "space_group": "Pbam", "property": "core-level binding energy in X-ray photoemission", "of": {"line": "Ni 2p3/2"}, "method": {"name": "HSE06 without the valence electrons' spin–orbit coupling, with a core electron taken out of one atom in a supercell of 78 atoms, and the valence electrons relaxed (ΔSCF)", "program": "dft", "known_error": "In our tests without moments, this calculation in HSE06 put 15 measured lines of elements past Ti too low by 0.4 to 2.8 eV, so only differences between one element's crystals should be set against measurements."}, "notes": ["The hole leaves the supercell charged. The DFT code adds 0.13 eV for its periodic images, with the electrons' permittivity of 11.0 to 15.2 that it gives in r²SCAN.", "Counted from the valence band's top, an energy tells as much of that top as of the atom's charge, and a spectrum that is counted from the Fermi level would lie higher.", "The sites of Ni are numbered as the structure lists them, and a value without a site is the mean over its atoms.", "The energies are the calculation's own, with no measured line to set their scale. In the supercell, the DFT code's search for a lower state of the electrons was off. Satellites, vibrations and surfaces are left out."], "values": {"binding_energy_from_the_valence_band_top_eV": 851.09, "binding_energy_from_the_valence_band_top_by_site_eV": {"Ni1": 851.03, "Ni2": 851.13}, "counted_from": "the valence band's top"}, "structure": {"cell": {"a": 10.36, "b": 14.264, "c": 3.327}, "sites": [["Ni", "2a", 0, 0, 0], ["Ni", "4g", 0.1484, 0.2681, 0], ["Ta", "4h", 0.1888, 0.8742, 0.5], ["S", "4g", 0.015, 0.8455, 0], ["S", "4g", 0.2122, -0.0002, 0], ["S", "4h", 0.0788, 0.3604, 0.5], ["S", "4h", 0.2321, 0.7086, 0.5]], "relaxed_in": "r²SCAN", "starting_structure": "a measured one from the Crystallography Open Database"}, "ground_state": {"method": "r²SCAN", "program": "dft", "energy_above_hull_meV_per_atom": 0, "magnetic_order": "none"}, "notes_on_the_results": {"notes": ["The same calculation in plain r²SCAN gives a mean of 856.34 eV. Part of that difference is the core's own, and alike in all of the element's crystals.", "The remaining notes are on the crystal's structure and ground state.", "At its size, the gap in r²SCAN is typically 20 to 40% too narrow, by our tests, and can be under half the real one."]}, "run_times": {"this_property": ["HSE06 single point (26 atoms, 24 k-points): 44 s on 16 vCPUs (AMD EPYC).", "r²SCAN DFPT permittivity and Born charges with their ground state (26 atoms, 72 k-points, further k-points of its own for the field's response): 2.1 min on 16 vCPUs (AMD EPYC).", "pydefect, image-charge correction: 2 s on 4 vCPUs (Intel Xeon).", "HSE06 ΔSCF core-level binding energy from a ground state and a spin-polarised core-hole run, 2 runs (78 atoms, 8 k-points): 80 to 84 min each on 32 vCPUs (Intel Xeon).", "r²SCAN single point (26 atoms, 24 k-points): 15 s on 4 vCPUs (AMD EPYC).", "r²SCAN ΔSCF core-level binding energy from a ground state and a spin-polarised core-hole run, 2 runs (78 atoms, 8 k-points): 3.2 to 4.6 min each on 16 vCPUs (AMD EPYC).", "Together these used 90 vCPU-hours."]}}